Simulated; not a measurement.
{"formula": "Pd16S7", "space_group": "I-43m", "property": "thermal expansion", "method": {"name": "the quasi-harmonic approximation to first order (Grüneisen's relation), by finite displacements in r²SCAN", "program": "The DFT code for the forces and stresses, with our own scripts for the phonons and their sums", "known_error": "In our test of r²SCAN on 24 metals, mostly elements, the mean coefficient near 300 K was typically 10% from the measured one, and nine in ten were within 27%."}, "notes": ["The phonons are frozen waves at one special wavevector, in a supercell of 46 atoms, with the crystal pulled and pushed by up to 0.8%.", "The modes and the stiffness are kept as at 0 K, so above 300 K a real crystal's coefficient usually rises further than these do.", "The full quasi-harmonic approximation, which lets the crystal soften as it swells, is no surer than the first order. Here the full approximation takes each frequency as a straight line in the strain. In our test on seven cubic crystals, a fifth to a third of its rise over the first-order value came from that simplification.", "In our test, a finer set of wavevectors typically moved the Grüneisen parameter of a group of modes by under 0.1, but by up to 0.4, and its mean frequency by up to 6%.", "The listed modes are at the volume of 0 K, and their Grüneisen parameters are for pressure from all sides. A single mode's is less sure than a group's, above all at a low frequency.", "Left out are defects, melting and other changes of phase, and any anharmonicity beyond the modes' shift with strain.", "A mean coefficient is over the directions, and at one temperature unless a range is named. The bulk moduli are Reuss's bound. Those at 0 and 300 K are the static lattice's at those temperatures' volumes, so they have only the softening that comes from swelling. The modes are grouped by frequency, and their Grüneisen parameters are weighted by heat capacity. Those, the thermal pressures and any compliances are at the volume of 0 K with zero-point motion, and the mean coefficient is the thermal pressure over three times the modulus there."], "structure": {"cell": {"a": 8.986}, "sites": [["Pd", "8c", 0.1159, 0.1159, 0.1159], ["Pd", "24g", 0.1692, 0.1692, 0.4175], ["S", "6b", 0, 0.5, 0.5], ["S", "8c", 0.3438, 0.3438, 0.3438]], "relaxed_in": "r²SCAN", "starting_structure": "a measured one from the Crystallography Open Database"}, "values": {"mean_linear_expansion_at_300_K_1e-6_per_K": 12.3, "mean_linear_expansion_by_temperature_1e-6_per_K": {"100 K": 8.6, "200 K": 11.5, "300 K": 12.3, "400 K": 12.7, "500 K": 12.9, "700 K": 13.1, "1000 K": 13.2, "1300 K": 13.3}, "mean_linear_expansion_from_300_to_1000_K_1e-6_per_K": 13.0, "fully_quasi_harmonic_expansion_at_300_K_1e-6_per_K": 13.5, "electrons_part_of_expansion_1e-6_per_K": 0.1, "mean_gruneisen_parameter_at_300_K": 2.11, "mean_frequency_by_third_of_the_modes_cm-1": {"lowest": 80, "middle": 142, "highest": 304}, "gruneisen_parameter_by_third_of_the_modes": {"lowest": 2.4, "middle": 2.2, "highest": 1.8}, "part_of_mean_expansion_by_third_of_the_modes_1e-6_per_K": {"lowest": 4.8, "middle": 4.4, "highest": 3.0}, "thermal_pressure_at_300_K_MPa_per_K": 5.2, "zero_point_swelling_percent_of_volume": 0.45, "volume_at_300_K_Å3_per_atom": 15.98, "density_at_300_K_g_per_cm3": 8.71, "static_bulk_modulus_GPa": 144, "bulk_modulus_at_0_K_GPa": 140, "bulk_modulus_at_300_K_GPa": 135, "heat_capacity_at_constant_pressure_at_300_K_J_per_K_mol_atoms": 24.1, "specific_heat_at_300_K_J_per_g_K": 0.288, "electrons_part_of_heat_capacity_J_per_K_mol_atoms": 0.4, "calculated_wavevectors": [{"at": "N", "modes_as_cm-1_and_gruneisen_parameter": [[41, 6.3], [47, 2.3], [51, 1.3], [56, 2.1], [64, 1.1], [67, 3.0], [67, 3.9], [72, 2.6], [73, 2.9], [74, 1.9], [79, 1.2], [81, 3.3], [83, 2.5], [84, 1.6], [91, 1.7], [92, 2.3], [93, 1.8], [96, 1.9], [100, 1.8], [103, 2.2], [107, 2.5], [107, 1.8], [108, 2.1], [108, 1.3], [111, 2.4], [115, 1.6], [118, 2.1], [119, 2.2], [120, 1.8], [131, 2.0], [133, 2.2], [134, 2.2], [140, 2.6], [140, 2.4], [144, 2.0], [146, 2.2], [149, 2.3], [149, 2.5], [154, 2.2], [154, 2.6], [158, 2.5], [164, 2.6], [165, 2.3], [169, 2.4], [172, 2.33], [178, 2.34], [178, 2.46], [182, 2.35], [258, 1.0], [263, 1.04], [270, 0.97], [280, 1.77], [284, 1.72], [285, 1.62], [285, 2.1], [287, 2.41], [292, 2.3], [298, 1.53], [301, 1.43], [308, 1.93], [310, 1.82], [315, 2.16], [341, 2.46], [369, 1.57], [374, 1.56], [376, 1.53], [377, 1.54], [380, 1.55], [383, 1.53]]}]}, "measured": ["Measured: volume 15.48 Å³/atom (diffraction)."], "ground_state": {"method": "r²SCAN", "program": "dft", "energy_above_hull_meV_per_atom": 0, "magnetic_order": "none"}, "notes_on_the_results": {"notes": ["The wavevectors were chosen by the learned potentials PET-OMAD and PET-MAD, which give 10.4 and 10.4 × 10⁻⁶/K for the mean coefficient at 300 K, on structures that the potentials relaxed and DFT didn't. In our tests on smaller cells such a set typically missed a denser one's mean coefficient by 1%, and one time in ten by 4%.", "No mode at these wavevectors has a negative Grüneisen parameter.", "In DFT the crystal has no imaginary mode at the wavevectors that were calculated for these numbers, near the volume that zero-point motion gives it. The electrons are smeared by 0.25 eV, which can hide an instability that comes from states near the Fermi level. The crystal is stable throughout the zone in the learned potentials PET-OMAD, PET-MAD and PET-OMat, on structures that the potentials relaxed and DFT didn't.", "A separate calculation of its harmonic spectrum, by frozen waves, found no imaginary mode at its own wavevectors."]}, "run_times": {"this_property": ["The learned potential PET-OMAD, relaxation, and quasi-harmonic phonons in supercells (23-atom unit cell): 2.4 min on 4 vCPUs (Intel Xeon).", "The learned potential PET-MAD, relaxation, and quasi-harmonic phonons in supercells (23-atom unit cell): 2.6 min on 4 vCPUs (Intel Xeon).", "The learned potential PET-OMat, relaxation, and quasi-harmonic phonons in supercells (23-atom unit cell): 2.4 min on 4 vCPUs (Intel Xeon).", "r²SCAN single point, 14 runs (23 atoms, 5×5×5 k-mesh): 27 to 41 s each on 4 vCPUs (AMD EPYC), summing to 7.9 min.", "r²SCAN single point, 42 runs (46 atoms, 48 k-points): 54 to 91 s each on 16 vCPUs, summing to 47 min.", "Together these used 14 vCPU-hours."]}}